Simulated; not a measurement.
{"formula": "NiGe2", "space_group": "Fm-3m", "property": "Bader charges", "method": {"name": "r²SCAN, with Bader's analysis of the density", "program": "our DFT code", "known_error": "In our tests on over 100 crystals, our DFT code's and VASP's mean charges of an element differed by 0.01 e in the median, and by about 0.3 e at most, in perchlorates, where our DFT code's match a calculation with all the electrons."}, "notes": ["A Bader charge is not an oxidation state: in a salt it's usually smaller, and in an alloy it also counts how the atoms share the space.", "Our own script averages the atoms' charges, and gives any maximum of the density on a bond between two like atoms of a non-metal or metalloid to those atoms.", "Electrons between the atoms, as in an electride, count as an atom's unless the density has a maximum there."], "values": {"mean_charges_e": {"Ni": -0.33, "Ge": 0.16}, "mean_basin_volumes_Å3": {"Ni": 12.7, "Ge": 16.6}}, "structure": {"cell": {"a": 5.682}, "sites": [["Ni", "4a", 0, 0, 0], ["Ge", "8c", 0.25, 0.25, 0.25]], "relaxed_in": "r²SCAN", "starting_structure": "a calculated one from the Alexandria database"}, "ground_state": {"method": "r²SCAN", "program": "our DFT code", "energy_above_hull_meV_per_atom": 63, "magnetic_order": "none"}, "run_times": {"this_property": ["Our DFT code, r²SCAN single point with Bader charges (3 atoms, 17×17×17 k-mesh): 9 s on 4 vCPUs (Intel Xeon)."]}}